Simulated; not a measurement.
{"formula": "Ba2SrBiO6", "space_group": "R-3", "property": "magnetocrystalline anisotropy and orbital moments", "method": {"name": "r²SCAN with spin–orbit coupling, by second variation with a local stand-in for r²SCAN's exchange–correlation kernel in the spins' response", "program": "dft", "known_error": "On 20 ferromagnetic metals in our tests, given their measured structures and orders, it had the measured easy direction for 15 and the anisotropy constant within a factor of two for 10, but another order can reverse its sign."}, "notes": ["These values belong to the calculated collinear order, which may well not be the real one, and another order would have others.", "The finest k-mesh has 1,728 points, with 102 empty bands and a smearing of 0.1 eV.", "The remaining notes are on the crystal's structure and ground state.", "r²SCAN can give a metal moments that are too large, or that the real one lacks, and can choose the wrong order."], "caution": "The crystal's structure or ground state is in some doubt; see the notes after the results.", "structure": {"cell": {"a": 6.323, "c": 14.965}, "sites": [["Ba", "6c", 0, 0, 0.2556], ["Sr", "3a", 0, 0, 0], ["Bi", "3b", 0, 0, 0.5], ["O", "18f", 0.0326, 0.44, 0.2472]], "relaxed_in": "r²SCAN", "starting_structure": "a calculated one from the Alexandria database"}, "values": {"anisotropy_constant_MJ_per_m3": null}, "ground_state": {"method": "r²SCAN", "program": "dft", "energy_above_hull_meV_per_atom": 67, "magnetic_order": "ferromagnetic"}, "notes_on_the_results": {"notes": ["None of the figures below is given as a value, since it is an oxide or a halide that comes out as a metal, which is often false and then spoils the anisotropy.", "Spin–orbit coupling is added to the collinear state by second variation. In r²SCAN the spin moments within atomic spheres are O 0.16 μB. The net spin moment gives μ₀M = 0.07 T.", "The easy axis comes out as c. Spins at right angles to it, along a, cost 0.046 meV per magnetic atom more, so K = 0.254 MJ/m³, to within about 0.012 from the k-points and their smearing.", "Orbital moments within atomic spheres, in second variation, with the spins along c and then along a, and positive where parallel to the atom's spin: O 0.000 and 0.002 μB.", "The remaining notes are on the crystal's structure and ground state.", "The crystal's carriers and moments are those of holes in its anions' p bands. A functional without exact exchange spreads such holes too far, and so can a hybrid on the same symmetric structure. A real crystal would probably trap them, on single anions or in bonds between two, and not be a magnetic metal."]}, "run_times": {"this_property": ["r²SCAN single point with force-theorem magnetic anisotropy, 2 runs (10 atoms, 6×6×6 k-mesh, spin-polarised): 30 s and 87 s (12×12×12 k-mesh for the non-self-consistent bands) on 16 vCPUs (AMD EPYC).", "pymatgen, Ewald sums of magnetic dipoles: 2 s on 4 vCPUs (Intel Xeon).", "Together these used 31 vCPU-minutes."]}}